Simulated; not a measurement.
{"formula": "SrMg11", "space_group": "I4_1/amd", "property": "relaxed structure and formation energy", "method": {"name": "r²SCAN", "program": "dft", "known_error": "On alloys and other crystals with few anions or none in our tests, it missed measured formation enthalpies by 0.05 eV per atom and volumes by 1.5% on average. Its competing phases and elements may have used any of our builds. Put on one zero, their energies agreed within 0.13 meV per atom in nine of ten, but about one magnetic run in fifty ended in another state."}, "notes": ["A learned potential took the relaxation's first steps, and DFT finished it. No distortion of lower symmetry was looked for, except any that an order of spins or orbitals brings, so the crystal may be unstable against one.", "The hull is built from a list of measured and predicted phases of these elements, in the same method. Most of those were relaxed by a learned potential and then loosely by DFT, which in a few left the potential's cell as it was.", "The states at the Fermi level are averaged over about 0.1 eV.", "A label such as Mg1 counts that element's sites, in the structure's order.", "The formation energy is relative to fcc Sr (ferromagnetic in r²SCAN, unlike the real metal; the moments lower that metal by about 8 meV per Sr atom) and hcp Mg.", "Our list of phases has no other structure of this formula, so none was compared."], "structure": {"origin_choice": 2, "cell": {"a": 12.38, "c": 7.955}, "sites": [["Sr", "4a", 0, 0.75, 0.125], ["Mg", "4b", 0, 0.25, 0.375], ["Mg", "8d", 0, 0, 0.5], ["Mg", "32i", 0.1235, 0.045, 0.1817]], "relaxed_in": "r²SCAN", "before_relaxation": {"source": "a calculated one from the Alexandria database", "space_group": "I4_1/amd", "origin_choice": 2, "cell": {"a": 12.387, "c": 8.007}, "sites": [["Sr", "4a", 0, 0.75, 0.125], ["Mg", "4b", 0, 0.25, 0.375], ["Mg", "8d", 0, 0, 0.5], ["Mg", "32i", 0.1236, 0.0445, 0.1809]]}}, "values": {"formation_energy_eV_per_atom": -0.03, "energy_above_hull_meV_per_atom": 11, "cohesive_energy_eV_per_atom": 1.75, "band_gap_eV": 0.0, "states_at_fermi_level_per_eV_per_atom": 0.32, "unenhanced_sommerfeld_coefficient_mJ_per_K2_per_mol_of_atoms": 0.74, "density_g_per_cm3": 1.93, "volume_Å3_per_atom": 25.4, "magnetic_order": "none", "dimensions_of_bonding": 3, "is_polar": false, "nearest_neighbours_Å": {"Mg–Mg": 3.01, "Sr–Mg": 3.84}, "neighbours": {"Sr": "18 Mg (8 at 3.84 and 10 at 3.98 Å)", "Mg1": "12 Mg (4 at 3.25 and 8 at 3.34 Å) and 2 Sr at 3.98 Å", "Mg2": "10 Mg (4 at 3.01, 4 at 3.03 and 2 at 3.25 Å)", "Mg3": "10 Mg at 3.01 to 3.39 Å and 2 Sr at 3.84 and 3.98 Å"}, "lowest_mixture_of_other_formulas": [{"formula": "Sr2Mg17", "space_group": "P6_3/mmc", "share_of_atoms": 0.792, "formation_energy_eV_per_atom": -0.053, "structure_is_from": "the Materials Project"}, {"formula": "Mg", "share_of_atoms": 0.208}], "energy_above_that_mixture_meV_per_atom": 11}, "notes_on_the_results": {"notes": ["The relaxed crystal is itself among the listed phases, one built by analogy.", "No moments survive from a start with parallel spins."]}, "run_times": {"relaxation_and_ground_state": ["The learned potential PET-MAD, first guess at the structure, which DFT may not use (24 atoms): 13 s on 4 vCPUs (Intel Xeon).", "r²SCAN single point, 2 runs (24 atoms): 13 s (48 k-points, light settings) and 37 s (3×3×3 k-mesh, spin-polarised) on 4 vCPUs.", "r²SCAN single point (24 atoms, 48 k-points, spin-polarised, light settings): 11 s on 16 vCPUs (AMD EPYC).", "r²SCAN relaxation, 2 runs (24 atoms, 4 steps): 11 s (81 k-points) and 16 s (160 k-points) on 16 vCPUs (AMD EPYC).", "r²SCAN single point with band energies (24 atoms, 96 k-points, bands at 50 k-points): 31 s on 16 vCPUs (Intel Xeon).", "Together these used 23 vCPU-minutes."]}}